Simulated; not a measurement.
{"formula": "Cu2TeCl2", "space_group": "P-1", "property": "effective masses", "method": {"name": "r²SCAN+rVV10 without spin–orbit coupling or phonons, as the bare bands' conductivity masses, averaged over each edge's carriers at 300 K", "program": "The DFT code and BoltzTraP2 26.3.1", "known_error": "Our tests don't cover masses that fail their checks, or that are from a gap under 0.1 eV."}, "notes": ["The remaining notes are on the crystal's structure and ground state.", "r²SCAN binds monovalent Cu in halides too weakly against divalent Cu and the metal, by 0.3 to 0.5 eV for each Cu atom in our tests against measurement. So it makes the real CuCl, CuBr and CuI unstable, and halides with less Cu too stable.", "The ground state's two gaps alone don't show whether spin–orbit coupling has inverted the bands.", "r²SCAN+rVV10 puts Cu's and Ag's filled d levels too high, so such a compound's gap is typically 1 to 2 eV too narrow, and can close."], "caution": "Some of these results are doubtful; see the notes after them.", "structure": {"cell": {"a": 6.094, "b": 6.346, "c": 6.547, "alpha": 61.69, "beta": 81.25, "gamma": 72.24}, "sites": [["Cu", "2i", -0.014, 0.1426, 0.176], ["Cu", "2i", 0.4917, 0.7023, 0.171], ["Te", "2i", 0.2633, 0.4508, 0.1053], ["Cl", "2i", 0.247, 0.1203, 0.7987], ["Cl", "2i", 0.239, 0.7976, 0.4274]], "relaxed_in": "r²SCAN+rVV10", "starting_structure": "a calculated one from the Alexandria database"}, "values": {"electron_mass_mₑ": null, "hole_mass_mₑ": null}, "ground_state": {"method": "r²SCAN+rVV10", "program": "dft", "energy_above_hull_meV_per_atom": 21, "magnetic_order": "none"}, "notes_on_the_results": {"notes": ["Carrier masses, by BoltzTraP2 on the DFT code's bands in r²SCAN+rVV10 without spin–orbit coupling, whose gap is 0.08 eV. They are averaged over the carriers in all of a band edge's valleys at 300 K, with one relaxation time. Below, k is in the reciprocal axes of the conventional cell. The figures in these notes are only a guide, and aren't given as values.", "Electrons, whose edge lies at a point near k = (0.08, 0.47, 0.19): 0.18 mₑ at 2° from [110], 1.60 at 17° from [1−1−1] and 4.11 at 19° from [1−11], with a harmonic mean of 0.47. Their density-of-states mass, with all bands and valleys, is 2.66 mₑ. At the edge's own wavevector, the next band lies 1.30 eV higher. Among the states within 0.1 eV of the edge, that vertical distance falls to about 0.47 eV.", "Holes, whose edge lies at a point near k = (0.13, 0.17, 0.07): 0.56 mₑ at 6° from [110], 1.44 at 17° from [1−1−1] and 2.74 at 20° from [1−11], with a harmonic mean of 1.05. Their density-of-states mass, with all bands and valleys, is 2.42 mₑ. At the edge's own wavevector, the next band lies 0.94 eV lower. Among the states within 0.1 eV of the edge, that vertical distance falls to about 0.17 eV.", "With a gap under 0.1 eV the masses are unsure, since a slight error in the levels could close it, or change a light mass greatly.", "The remaining notes are on the crystal's structure and ground state.", "The crystal's strongest bonds, judged by their lengths, formed layers before its relaxation, and now form a three-dimensional network."]}, "run_times": {"this_property": ["r²SCAN+rVV10 single point with band energies, 6 runs (10 atoms, 5×5×5 k-mesh): from 9 s (bands at 257 k-points) to 22 s (bands at 148 k-points) on 16 vCPUs, summing to 71 s.", "BoltzTraP2, band interpolation and Boltzmann transport (10 atoms, 4 bands, 659 irreducible k-points): 10 s on 4 vCPUs (Intel Xeon).", "Together these used 20 vCPU-minutes."]}}